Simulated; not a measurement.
{"formula": "KNaCoO3", "space_group": "C2/c", "property": "altermagnetism and spin splitting", "method": {"name": "r²SCAN+U (U = 2.3 eV on Co)", "program": "dft", "known_error": "Its classing of a given order agreed with a second analysis for all 137 antiferromagnets in our tests, so it is as sure as the calculated order and structure."}, "notes": ["The remaining notes are on the crystal's structure and ground state.", "In our tests on oxides, the gap in r²SCAN with a U missed measured ones by 0.5 eV on average, and was about as often too wide as too narrow.", "r²SCAN+U can choose the wrong magnetic order, or give one to a crystal that really has none."], "values": {"is_altermagnet": false, "largest_spin_moment_within_a_sphere_μB": 2.15}, "structure": {"cell": {"a": 5.596, "b": 10.947, "c": 5.274, "beta": 98.64}, "sites": [["K", "4e", 0, 0.2444, 0.25], ["Na", "4e", 0, 0.9224, 0.25], ["Co", "4e", 0, 0.5558, 0.25], ["O", "4e", 0, 0.7138, 0.25], ["O", "8f", 0.2076, 0.4629, 0.5036]], "relaxed_in": "r²SCAN+U (U = 2.3 eV on Co)", "starting_structure": "a calculated one from the Alexandria database"}, "ground_state": {"method": "r²SCAN+U", "program": "dft", "energy_above_hull_meV_per_atom": 31, "magnetic_order": "antiferromagnetic"}, "notes_on_the_results": {"notes": ["In the calculated order, spins are opposed in all of the Co–Co pairs at 2.91 Å. The real crystal's pattern can be another.", "It isn't an altermagnet, since an inversion takes one spin's atoms to the other's, which makes the two spins' bands the same at every k-point. None of the orders that were searched is one."]}}